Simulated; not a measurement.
{"formula": "K2NaVF6", "space_group": "R-3m", "property": "band gap", "method": {"name": "HSE06, without phonons or spin–orbit coupling", "program": "dft", "known_error": "In our tests on 44 magnetic insulators of 3d metals, HSE06 missed the measured gap, mostly an edge of absorption, by 0.7 eV on average, and was usually too wide."}, "notes": ["The least direct gap is taken within one spin.", "Excitations within a partly filled d shell can absorb light far below this gap.", "Coordinates of k are in the reciprocal axes of the conventional cell.", "The remaining notes are on the crystal's structure and ground state.", "r²SCAN+U can choose the wrong magnetic order, or give one to a crystal that really has none.", "With a U, an order of the d orbitals can distort a crystal far more than it really does."], "caution": "The crystal's structure or ground state is in some doubt; see the notes after the results.", "structure": {"cell": {"a": 5.854, "c": 14.425}, "sites": [["K", "6c", 0, 0, 0.2488], ["Na", "3a", 0, 0, 0], ["V", "3b", 0, 0, 0.5], ["F", "18h", 0.1559, 0.8441, 0.5778]], "relaxed_in": "r²SCAN+U (U = 1 eV on V)", "starting_structure": "a calculated one from the Materials Project"}, "values": {"band_gap_eV": 3.6, "gap_type": "indirect", "valence_top_at": "zone-boundary point k = (0, 0.5, 1)", "conduction_bottom_at": "Γ", "least_direct_gap_eV": 3.69, "least_direct_gap_at": "zone-boundary point k = (0, 0.5, 1)", "sizes_of_the_largest_moments_within_atomic_spheres_μB": {"V": 1.54}}, "ground_state": {"method": "r²SCAN+U", "program": "dft", "energy_above_hull_meV_per_atom": 0, "band_gap_eV": 1.77, "magnetic_order": "ferromagnetic", "kind_of_order_is_decided_in_this_method": false}, "notes_on_the_results": {"notes": ["Both edges belong to the majority spin.", "The remaining notes are on the crystal's structure and ground state.", "The crystal's structure is within 0.1 Å of space group Fm-3m.", "The crystal's relaxation began in space group Fm-3m with 10 atoms in the primitive cell, and didn't keep that symmetry.", "The magnetic order is undecided, since the lowest states are too close to rank with confidence.", "The gap depends on the order: in r²SCAN+U and on the same k-points, another state, with opposed spins and no net moment, has a gap that is 0.08 eV wider."]}, "run_times": {"this_property": ["HSE06 single point (10 atoms, 4×4×4 k-mesh, spin-polarised): 13 s on 16 vCPUs (AMD EPYC)."]}}